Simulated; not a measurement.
{"formula": "ThCd2Pb", "space_group": "P4/mmm", "property": "optical response and colour of a metal", "method": {"name": "r²SCAN", "program": "dft", "known_error": "In our tests on 21 metals, its reflectance near 633 nm missed the measured one by 4 percentage points in the median, but by 19 to 28 in copper, TiN and AuAl₂, and in an earlier test by 38 in VN."}, "notes": ["The spectrum is that of independent particles, without local fields or spin–orbit coupling. The free electrons' damping isn't calculated, but taken as 0.1 eV. The transitions between bands are smeared by 0.1 eV, and their lifetimes, which would smooth peaks and dips, are left out.", "A reflectance is a flat surface's at normal incidence, and the colour is that of its mirror reflection in daylight. They and ε are means over polarisations. The film is free-standing and has that mean ε, and the sunlight is AM1.5G. The sphere is far smaller than the wavelength, and a value for a range is a mean over photon energy.", "The lowest plasmon is taken as the first energy at which ε₁ rises through zero with an ε₂ under 2, or under 5 if that zero is sharp. The strongest peak of energy loss can lie far higher. Over 8 eV ε₁ often grazes zero, so the plasmon can be many eV wide, and another zero could have counted. Its energy hasn't been tested against measurement."], "structure": {"cell": {"a": 4.631, "c": 4.973}, "sites": [["Th", "1a", 0, 0, 0], ["Cd", "2e", 0, 0.5, 0.5], ["Pb", "1c", 0.5, 0.5, 0]], "relaxed_in": "r²SCAN", "starting_structure": "a calculated one from the Open Quantum Materials Database"}, "values": {"unscreened_plasma_energy_of_free_electrons_eV": 5.15, "least_unscreened_plasma_energy_over_polarisations_eV": 5.09, "polarisation_of_plasmon_and_onset": "none, as they are those of the mean ε", "lowest_plasmon_eV": 11.72, "interband_onset_eV": null, "reflectance_percent": {"450 nm": 53, "550 nm": 58, "633 nm": 66, "650 nm": 68}, "permittivity_at_633_nm": {"ε1": -10, "ε2": 14}, "interband_ε2": {"0.5 eV": 70, "0.75 eV": 52, "1 eV": 35, "1.25 eV": 31, "1.5 eV": 25, "2 eV": 13, "3 eV": 10, "5 eV": 9.5}, "plasmonic_quality_−ε1/ε2_at_633_nm": 0.74, "colour_CIELAB": {"L*": 81, "a*": 2, "b*": 6, "C*": 6}, "sunlight_absorbed_by_an_opaque_piece_percent": 33, "daylight_through_a_10_nm_film_percent": 31, "width_of_hyperbolic_range_eV": 0.0, "absorption_of_a_small_sphere_in_water_um2_per_um3": {"400 to 700 nm": 22, "700 to 1350 nm": 4.2}, "mean_interband_ε2_from_800_to_2500_nm": 41}, "ground_state": {"method": "r²SCAN", "program": "dft", "energy_above_hull_meV_per_atom": 15, "magnetic_order": "none"}, "notes_on_the_results": {"notes": ["The free electrons' plasma energy is 5.15 eV (5.2 across c and 5.1 along c). The mean ε₁ first rises through zero at 4.35 eV, but with an ε₂ of 8.6 that is too damped to count as a plasmon. The lowest zero that is sharp, or has little loss, is the plasmon at 11.72 eV.", "Up to 8 eV, the mean ε₂ of the transitions between bands has a local peak of 9.9 at 4.8 eV. It is already over 1 at 0.3 eV, the lowest energy that is looked at, so no onset is given. A clear window, in which it stays under 1 just above the plasmon, is looked for only where the plasmon lies under 5 eV.", "At 633 nm, depending on the polarisation, it reflects 65% across c and 67% along c, a contrast of 2 points.", "The absorption of a small sphere of it in water has no strong, clear peak between 0.5 and 5 eV, but rises to 60 μm² per μm³ by 5 eV. The sphere's plasmon needs ε₁ near −3.5 and a small ε₂.", "From 3.90 eV to 4.63 eV, ε₁ is negative for one polarisation and positive for another. But to count as hyperbolic it has to be larger in size than ε₂ in both, and no such range is 0.05 eV wide. Within that stretch it comes nearest at 4.16 eV, where ε is 1.4 + 8.8i across c and −3.0 + 7.2i along c."]}, "run_times": {"this_property": ["r²SCAN single point with independent-particle optics (4 atoms, 588 k-points, 294-point k-mesh for the optics, 76 bands, k·p interpolation between the k-points): 20 s on 4 vCPUs (AMD EPYC)."]}}